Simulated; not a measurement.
{"formula": "K2DyBiSe4", "space_group": "P2/m", "property": "relaxed structure and formation energy", "method": {"name": "r²SCAN+rVV10", "program": "Our DFT code, and our DFT code for spin–orbit coupling"}, "notes": ["A learned potential took the relaxation's first steps, and DFT finished it. No distortion of lower symmetry was looked for, except any that an order of spins or orbitals brings, so the crystal may be unstable against one.", "The values with spin–orbit coupling rest on a further run, with no atom moved. All the others leave it out. In our tests on four compounds of Pb, formation energies lay 0.12 eV per atom below measured enthalpies on average without the coupling, and 0.03 below with it.", "The hull is built from a list of measured and predicted phases of these elements, in the same method. Most of those were relaxed by a learned potential and then loosely by DFT, which in a few left the potential's cell as it was.", "A label such as K1 counts that element's sites, in the structure's order.", "Our list of phases has no other structure of this formula, so none was compared.", "Dy is calculated as trivalent, with its 4f electrons held in the core, so their moment and levels are left out. Its PAW file is pslibrary's, regenerated with an added f projector that was set by agreement with VASP.", "Without spin–orbit coupling, the gap in r²SCAN+rVV10 of a compound of Pb, Bi or Po can be far wider than the real one, as it is in PbTe and Bi₂Te₃.", "With spin–orbit coupling a gap in r²SCAN+rVV10 is usually too narrow, so it needn't be nearer the real one than the gap without."], "structure": {"cell": {"a": 7.335, "b": 4.208, "c": 7.942, "beta": 107.69}, "sites": [["K", "1a", 0, 0, 0], ["K", "1e", 0.5, 0.5, 0], ["Dy", "1f", 0, 0.5, 0.5], ["Bi", "1g", 0.5, 0, 0.5], ["Se", "2m", 0.2298, 0, 0.7089], ["Se", "2n", 0.2552, 0.5, 0.287]], "relaxed_in": "r²SCAN+rVV10", "before_relaxation": {"source": "a calculated one from the Alexandria database", "space_group": "P2/m", "cell": {"a": 7.42, "b": 4.264, "c": 8.081, "beta": 107.65}, "sites": [["K", "1a", 0, 0, 0], ["K", "1e", 0.5, 0.5, 0], ["Dy", "1f", 0, 0.5, 0.5], ["Bi", "1g", 0.5, 0, 0.5], ["Se", "2m", 0.2288, 0, 0.7059], ["Se", "2n", 0.2559, 0.5, 0.2901]]}}, "values": {"formation_energy_eV_per_atom": -1.49, "energy_above_hull_meV_per_atom": 1, "band_gap_eV": 2.21, "gap_is_direct": false, "least_direct_gap_eV": 2.27, "density_g_per_cm3": 5.44, "volume_Å3_per_atom": 29.19, "magnetic_order_without_4f_moments": "none", "formation_energy_with_spin_orbit_eV_per_atom": -1.45, "band_gap_with_spin_orbit_eV": 1.69, "least_direct_gap_with_spin_orbit_eV": 1.72, "dimensions_of_bonding": 3, "is_polar": false, "nearest_neighbours_Å": {"Dy–Se": 2.88, "Bi–Se": 2.94, "K–Se": 3.25}, "neighbours": {"K1": "6 Se at 3.25 Å [KSe₆ octahedron, angles 79 to 101°]", "K2": "6 Se at 3.30 Å [KSe₆ octahedron, angles 79 to 101°]", "Dy": "6 Se at 2.88 Å [DySe₆ octahedron, angles 86 to 94°]", "Bi": "6 Se (4 at 2.94 and 2 at 2.95 Å) [BiSe₆ octahedron, angles 86 to 94°]", "Se1": "2 Dy at 2.88 Å, 1 Bi at 2.95 Å and 3 K (1 at 3.25 and 2 at 3.30 Å)", "Se2": "1 Dy at 2.88 Å, 2 Bi at 2.94 Å and 3 K (2 at 3.25 and 1 at 3.30 Å)"}, "lowest_mixture_of_other_formulas": [{"formula": "KBiSe2", "space_group": "R-3m", "share_of_atoms": 0.5, "formation_energy_eV_per_atom": -0.928}, {"formula": "KDySe2", "space_group": "R-3m", "share_of_atoms": 0.5, "formation_energy_eV_per_atom": -2.054, "structure_is_by_analogy": true}], "energy_above_that_mixture_meV_per_atom": 1}, "notes_on_the_results": {"notes": ["Through its 6 Se, Dy shares edges with 2 Dy and 4 Bi. Through its 6 Se, Bi shares edges with 4 Dy and 2 Bi. That count leaves out K.", "The formation energy is relative to bcc K, hcp Dy (with weak ferromagnetic 5d moments in r²SCAN+rVV10; another order or stacking of that metal may lie slightly lower), rhombohedral Bi and trigonal Se.", "Formation energies here have false steps from one lanthanide to the next. The energy above the hull mostly cancels these steps. These calculations overstate the lanthanides' contraction. In our r²SCAN tests against measured cells, insulators' volumes were typically 2% too large with Pr or Nd and 1 to 2% too small with Dy to Tm, against 0.5% too large with Y, La or Lu.", "No moments survive from a start with parallel spins.", "The band gap is indirect, from the zone-boundary point k = (0.5, 0, 0) to the zone-boundary point k = (0, 0, 0.5). The least direct gap lies at the zone-boundary point k = (0.5, 0, 0). Here k is in the reciprocal axes of the conventional cell.", "The earlier builds can't add it with PAW files that hold 4f electrons in the core. The two runs' gaps are 1.69 eV with the coupling and 2.21 eV without it, and the gap that is given adds that change to the ground state's own."], "on_the_method": {"known_error": "On compounds with a large volume per atom in our tests, it missed measured formation enthalpies by 0.06 eV per atom and volumes by 1.7% on average. Its competing phases and elements may have used any of our builds. Put on one zero, their energies agreed within 0.13 meV per atom in nine of ten, but about one magnetic run in fifty ended in another state."}}, "run_times": {"relaxation_and_ground_state": ["The learned potential PET-OMat, first guess at the structure, which DFT may not use (8 atoms): 12 s on 4 vCPUs (AMD EPYC).", "Our DFT code, r²SCAN+rVV10 single point, 2 runs (8 atoms): 17 s (36 k-points, spin-polarised) and 23 s (168 k-points) on 4 vCPUs (Intel Xeon).", "Our DFT code, r²SCAN+rVV10 relaxation (8 atoms, 36 k-points, 5 steps): 19 s on 4 vCPUs (Intel Xeon).", "Our DFT code, r²SCAN+rVV10 single point with band energies (8 atoms, 36 k-points, bands at 110 k-points): 10 s on 16 vCPUs (Intel Xeon).", "Our DFT code, r²SCAN+rVV10 single point with band energies, 2 runs (8 atoms, 36 k-points): 17 s (bands at 10 k-points) and 19 s (bands at 48 k-points) on 4 vCPUs (Intel Xeon).", "Our DFT code, r²SCAN+rVV10 single point with band energies (8 atoms, 32 k-points, bands at 12 k-points): 15 s on 4 vCPUs (Intel Xeon).", "Our DFT code, r²SCAN+rVV10+SOC single point with band energies (8 atoms, 32 k-points, bands at 12 k-points, with a search for the band edges over many further k-points): 2.1 min on 4 vCPUs (Intel Xeon).", "Together these used 19 vCPU-minutes."]}}